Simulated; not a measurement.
{"formula": "MnGeO3", "space_group": "Pbca", "property": "the elastic constants, and the bulk, shear and Young's moduli, in a hybrid", "method": {"name": "small strains in a hybrid, starting from the crystal as relaxed in r²SCAN0", "program": "dft", "run_in": "r²SCAN0", "as_run": ["The DFT code strained the relaxed crystal in r²SCAN0. Its stresses aren't corrected for its coarse k-mesh, since we make no such correction for a magnetic insulator."], "in_general": "The crystal is strained slightly along each independent direction, in the hybrid that relaxed it and its own magnetic order. Each cell's atoms are relaxed on a coarse k-mesh, and r²SCAN's change of stress on a fine one corrects for that, except in a magnetic or correlated insulator, or where a strain nearly closes r²SCAN's gap. The moduli are Hill's means at 0 K. The DFT code relaxes the crystal and each strained cell's atoms, and gives the stresses. Our own scripts combine them and fit the constants."}, "notes": ["The DFT code strained the relaxed crystal in r²SCAN0. Its stresses aren't corrected for its coarse k-mesh, since we make no such correction for a magnetic insulator."], "structure": {"cell": {"a": 5.448, "b": 19.205, "c": 9.228}, "sites": [["Mn", "8c", 0.1398, 0.1235, 0.154], ["Mn", "8c", 0.1487, 0.1226, 0.5156], ["Ge", "8c", 0.0372, 0.7292, 0.6575], ["Ge", "8c", 0.2015, 0.0274, 0.837], ["O", "8c", 0.0243, 0.6814, 0.1602], ["O", "8c", 0.0442, 0.6899, 0.4915], ["O", "8c", 0.1092, 0.5544, 0.6888], ["O", "8c", 0.179, 0.5685, 0.9844], ["O", "8c", 0.1812, 0.1945, 0.7233], ["O", "8c", 0.197, 0.5625, 0.3397]], "relaxed_in": "r²SCAN0", "starting_structure": "a calculated one from the Materials Project"}, "values": {"bulk_modulus_in_GPa": 106, "shear_modulus_in_GPa": 49, "Young's_modulus_in_GPa": 128}, "notes_on_the_results": {"notes": ["Elastic constants in GPa (atoms relaxed under strains of about 1%, x along a and y in the plane of a and b): C₁₁ = 182, C₁₂ = 80.3, C₁₃ = 64.9, C₂₂ = 186, C₂₃ = 85.4, C₃₃ = 138, C₄₄ = 52.9, C₅₅ = 52.3, C₆₆ = 51.3.", "A polycrystal, by Hill's mean: bulk modulus 106 GPa, shear modulus 49.1 GPa, Young's modulus 128 GPa, Poisson's ratio 0.30."]}, "run_times": {"this_calculation": ["r²SCAN0 relaxation in a fixed cell for the elastic constants, 7 runs (80 atoms, 4 k-points, spin-polarised): from 2.9 min to 10 min (both of those: 5 steps) on 32 vCPUs (Intel Xeon), summing to 38 min."]}}